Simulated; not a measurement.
{"material": "amorphous SiO₂/largely crystalline HfO₂ with an oxide layer of 75% Mo and 25% Pa", "family": "dipole layers between amorphous silica and largely crystalline hafnia", "design": {"dopant": "Pa", "codopant": "Mo", "share": 75}, "added_cations_1e14_per_cm2": {"Mo": 5.44, "Pa": 1.81}, "method": "Learned potentials made this structure. NEP89 quenched the two films, and PET-MAD relaxed them, and then, with every mass set to 25 u, melted the middle of the stack at 5000 K, held it at 3200 K for 4.5 ps, cooled it to 1400 K in 9 ps and then to 100 K, and relaxed it. r²SCAN at 500 eV (PAW, Γ point, dipole correction) then relaxed it for up to 12 steps, towards 0.12 eV/Å. Atoms tagged 0 stayed where the potentials put them, and those tagged 2 moved as one body. The undoped stacks' and crystalline oxides' values were calculated beforehand in the DFT code, with the same PAW files. A threshold shift is the vacuum step of a blank, which is the same stack with a layer of HfO₂, less this stack's.", "check_against_measurements": "This method missed its check: for six elements, differences between mean shifts were 0.32 V off, where 0.25 was allowed and predicting no change gives 0.44. That supports a large change's direction, and not its size. The other quantities are unchecked. No measured shift was compared for Mo. No measured shift was compared for Pa.", "limits": "There is no silicon channel, gate metal or fixed charge, and the layer was put at the interface by hand. The potentials have no explicit long-range electrostatics. PET-MAD's energies favour large dipoles more than r²SCAN's do, so it probably exaggerates differences between layers. The slab's free faces can set its gap. The melt's height is fixed by an assumed volume for each oxide, which the added thickness mostly repeats.", "note": "This is one small glass. Its step scatters from glass to glass by 0.6 to 1.2 V, depending on the layer, so only the mean of many is a prediction. A state's shares are as the DFT code divides it among the atoms, and another division would give other shares.", "zero_of_the_shifts": "The blank only adds HfO₂ to HfO₂, which should shift nothing, yet its vacuum step lies 0.26 ± 0.05 V from that of the stack with no layer, for an unknown cause. So the zero of these shifts is unsure by about that much, and those from the blank were mostly more negative than the measured ones. This layer's mean shift is negative from the blank and positive from the stack with no layer, so the calculation doesn't show which way it moves a threshold.", "threshold_shift_of_all_cells_V": {"mean": -0.238, "standard_error": 0.08, "cells": 124, "mean_from_the_stack_with_no_layer": 0.026}, "r2SCAN": {"vacuum_step_hafnia_less_silica_eV": -2.001, "slab_gap_eV": 2.919, "highest_filled_state_shares": {"O": 0.92, "Si": 0.0, "Hf": 0.02, "Mo": 0.01, "Pa": 0.05}, "lowest_empty_state_shares": {"O": 0.29, "Si": 0.01, "Hf": 0.0, "Mo": 0.47, "Pa": 0.22}, "threshold_shift_V": 0.311, "largest_force_left_eV_per_angstrom": 0.117, "dopants": {"Mo": {"effective_coordination_number": 4.14, "oxygen_bond_angstrom": 1.793, "share_of_its_oxygens_on_Si": 0.23, "share_of_its_oxygens_on_Hf": 0.31}, "Pa": {"effective_coordination_number": 5.04, "oxygen_bond_angstrom": 2.165, "share_of_its_oxygens_on_Si": 0.23, "share_of_its_oxygens_on_Hf": 0.23}}, "Si_O_Si_bridges": 44, "oxygens_on_one_Si": 8, "O_O_bonds": 0}, "structure_from_the_learned_potentials": {"cell_angstrom": [10.5, 10.5, 31.0], "elements": "O O O O O O O O O Si O O Si Si O Si Si Si O O O O O O O Si O O O O O Si O O O O O O O O O O Si Si Si O Si O O O Si O O O Si Si O O Si Si Si O Si O Si Si O O Si O Si Si O Hf O O O O O O O Hf Hf O O O Hf Hf O Hf O O O Hf Hf O Hf O O O Hf O O O O O O Hf O O O O Hf O O Hf O Hf Hf O O O O Hf O Hf O O O O O Hf O Hf Hf O Hf Hf O Hf O Hf O O O O O O Mo O Mo O O O O O O O O Mo O O O Pa Mo Mo O O O Pa O O Mo O O", "tags": "1001000100101011101011011101100011011110001100100000001011101111101100002221211212211121211222111111121212112122211111221221121112222212212221221111111111111111111111111111111", "positions_angstrom": [[2.469, 2.245, 10.685], [7.977, 2.748, 7.1], [0.426, 9.484, 7.682], [4.324, 8.472, 13.304], [2.584, 2.646, 5.972], [4.185, 0.449, 6.434], [9.515, 9.741, 5.496], [1.701, 5.854, 10.112], [2.039, 4.202, 7.999], [7.746, 1.691, 8.296], [3.108, 10.216, 9.97], [6.371, 1.012, 7.839], [2.109, 0.966, 9.734], [0.568, 9.525, 6.056], [3.472, 6.483, 12.047], [5.151, 4.492, 9.641], [2.016, 5.867, 11.694], [9.56, 9.828, 8.47], [6.296, 7.082, 12.148], [1.297, 8.131, 5.558], [8.273, 6.172, 10.449], [5.556, 0.36, 10.459], [8.597, 4.931, 5.858], [0.469, 9.293, 12.104], [7.489, 2.126, 9.815], [2.316, 2.835, 12.198], [0.085, 3.268, 6.47], [5.762, 4.383, 13.776], [5.088, 4.692, 11.258], [8.351, 9.051, 7.715], [9.152, 0.88, 8.3], [5.559, 10.349, 7.092], [1.321, 1.996, 13.15], [4.192, 3.82, 19.476], [2.138, 6.81, 7.734], [0.612, 0.641, 10.257], [9.438, 9.303, 9.983], [6.157, 2.437, 11.959], [1.821, 4.355, 12.186], [9.245, 4.48, 8.442], [2.243, 1.184, 8.125], [7.773, 6.522, 7.81], [7.853, 6.598, 11.986], [1.239, 0.857, 14.301], [9.147, 3.828, 6.934], [1.614, 5.299, 5.676], [5.164, 3.628, 12.497], [8.038, 7.598, 5.473], [1.598, 0.23, 5.723], [6.657, 4.666, 9.069], [1.607, 3.85, 6.48], [4.051, 5.562, 8.992], [10.165, 6.702, 6.838], [6.602, 9.758, 5.952], [6.006, 1.903, 10.428], [1.216, 6.734, 6.399], [8.894, 5.797, 18.432], [4.691, 8.32, 10.642], [4.63, 9.685, 9.819], [2.69, 1.112, 6.555], [4.725, 7.532, 12.046], [0.811, 6.685, 12.325], [10.07, 10.249, 11.15], [3.79, 2.874, 12.858], [0.002, 7.948, 12.851], [8.066, 5.465, 8.99], [4.957, 2.85, 9.556], [8.91, 0.477, 11.988], [8.619, 6.443, 6.437], [5.19, 9.317, 8.324], [2.451, 5.576, 8.747], [8.099, 9.102, 6.103], [5.616, 4.01, 23.71], [4.146, 7.511, 25.097], [2.85, 2.264, 25.472], [10.296, 5.428, 15.05], [5.293, 9.26, 25.523], [7.573, 5.78, 21.804], [0.478, 8.062, 14.426], [8.145, 4.012, 23.52], [8.735, 9.155, 18.289], [6.732, 5.76, 24.001], [1.482, 2.264, 23.997], [1.755, 2.384, 21.852], [9.481, 2.102, 21.378], [0.732, 6.788, 17.379], [1.483, 9.262, 23.995], [0.332, 5.74, 19.177], [0.044, 2.26, 25.524], [2.978, 0.515, 21.37], [1.765, 9.576, 18.223], [2.851, 9.265, 25.47], [2.849, 5.767, 25.471], [4.146, 0.51, 25.1], [8.216, 3.91, 21.352], [9.845, 4.283, 20.313], [3.085, 4.184, 21.358], [1.87, 7.326, 19.778], [3.181, 3.88, 16.578], [4.182, 9.048, 21.2], [5.773, 9.413, 20.053], [2.896, 7.512, 23.513], [1.705, 9.112, 21.818], [5.291, 5.76, 25.522], [1.298, 0.507, 20.305], [8.1, 5.763, 25.476], [6.917, 2.303, 21.861], [5.618, 2.263, 20.104], [0.366, 4.013, 23.711], [6.967, 9.281, 21.845], [0.367, 7.513, 23.71], [0.044, 9.262, 25.523], [9.397, 7.512, 25.103], [6.897, 3.939, 19.775], [9.892, 1.689, 18.623], [7.048, 5.862, 18.65], [9.446, 9.512, 21.068], [0.688, 9.01, 20.013], [4.145, 4.01, 25.101], [8.146, 0.512, 23.518], [6.716, 7.241, 17.204], [8.102, 2.264, 25.477], [8.147, 7.511, 23.518], [0.61, 2.532, 20.139], [1.766, 5.731, 21.976], [6.733, 2.262, 24.002], [4.216, 2.295, 21.519], [1.915, 1.969, 18.254], [0.279, 4.032, 17.52], [2.896, 0.513, 23.514], [5.618, 0.512, 23.71], [9.398, 0.511, 25.101], [0.367, 0.512, 23.706], [1.481, 5.764, 23.997], [3.019, 7.307, 21.429], [5.292, 2.261, 25.527], [6.734, 9.262, 24.0], [8.282, 0.556, 21.461], [5.62, 7.511, 23.709], [9.396, 4.012, 25.104], [8.102, 9.265, 25.475], [8.274, 7.638, 21.362], [2.893, 4.012, 23.516], [0.043, 5.762, 25.525], [10.26, 0.226, 14.306], [6.812, 7.554, 19.895], [7.89, 4.697, 15.784], [9.375, 2.069, 16.034], [7.449, 8.903, 17.166], [1.732, 4.252, 19.829], [4.241, 9.913, 14.52], [5.94, 9.572, 18.026], [8.938, 2.978, 13.569], [5.231, 2.105, 17.846], [8.902, 7.73, 12.561], [5.778, 0.012, 13.994], [9.958, 7.205, 20.375], [4.271, 5.8, 21.263], [6.886, 2.34, 14.806], [7.595, 4.031, 14.271], [2.47, 10.344, 13.965], [5.69, 4.94, 17.352], [4.089, 9.01, 16.033], [8.284, 0.958, 14.06], [10.38, 6.938, 15.793], [4.459, 3.722, 17.669], [4.016, 0.975, 15.713], [8.04, 5.344, 12.975], [8.796, 7.607, 16.009], [3.129, 0.325, 17.431], [1.416, 1.361, 15.864], [4.26, 0.516, 19.689], [0.188, 2.332, 17.145], [7.657, 9.95, 15.742], [6.898, 0.62, 19.986]]}, "structure_after_r2SCAN": {"cell_angstrom": [10.5, 10.5, 31.0], "elements": "O O O O O O O O O Si O O Si Si O Si Si Si O O O O O O O Si O O O O O Si O O O O O O O O O O Si Si Si O Si O O O Si O O O Si Si O O Si Si Si O Si O Si Si O O Si O Si Si O Hf O O O O O O O Hf Hf O O O Hf Hf O Hf O O O Hf Hf O Hf O O O Hf O O O O O O Hf O O O O Hf O O Hf O Hf Hf O O O O Hf O Hf O O O O O Hf O Hf Hf O Hf Hf O Hf O Hf O O O O O O Mo O Mo O O O O O O O O Mo O O O Pa Mo Mo O O O Pa O O Mo O O", "tags": "1001000100101011101011011101100011011110001100100000001011101111101100002221211212211121211222111111121212112122211111221221121112222212212221221111111111111111111111111111111", "positions_angstrom": [[2.566, 2.164, 10.722], [7.977, 2.748, 7.1], [0.426, 9.484, 7.682], [4.546, 8.425, 13.374], [2.584, 2.646, 5.972], [4.185, 0.449, 6.434], [9.515, 9.741, 5.496], [1.725, 5.848, 10.124], [2.039, 4.202, 7.999], [7.746, 1.691, 8.296], [3.137, 10.158, 9.948], [6.371, 1.012, 7.839], [2.158, 0.929, 9.734], [0.568, 9.525, 6.056], [3.516, 6.531, 12.045], [5.156, 4.505, 9.656], [2.091, 5.838, 11.694], [9.56, 9.828, 8.47], [6.383, 6.994, 12.165], [1.297, 8.131, 5.558], [8.324, 6.184, 10.428], [5.569, 0.378, 10.47], [8.597, 4.931, 5.858], [0.573, 9.192, 12.051], [7.51, 2.131, 9.81], [2.456, 2.794, 12.219], [0.085, 3.268, 6.47], [5.939, 4.33, 13.8], [5.119, 4.697, 11.283], [8.351, 9.051, 7.715], [9.152, 0.88, 8.3], [5.559, 10.349, 7.092], [1.5, 1.971, 13.221], [4.725, 3.793, 19.492], [2.138, 6.81, 7.734], [0.664, 0.61, 10.268], [9.465, 9.291, 9.98], [6.254, 2.455, 11.949], [1.979, 4.315, 12.164], [9.245, 4.48, 8.442], [2.243, 1.184, 8.125], [7.773, 6.522, 7.81], [7.945, 6.56, 11.977], [1.483, 0.772, 14.308], [9.147, 3.828, 6.934], [1.614, 5.299, 5.676], [5.274, 3.63, 12.518], [8.038, 7.598, 5.473], [1.598, 0.23, 5.723], [6.657, 4.666, 9.069], [1.607, 3.85, 6.48], [4.051, 5.562, 8.992], [10.165, 6.702, 6.838], [6.602, 9.758, 5.952], [6.031, 1.916, 10.428], [1.216, 6.734, 6.399], [9.313, 5.743, 18.468], [4.816, 8.34, 10.69], [4.675, 9.676, 9.831], [2.69, 1.112, 6.555], [4.83, 7.509, 12.066], [0.841, 6.571, 12.344], [10.155, 10.182, 11.15], [3.921, 2.853, 12.897], [0.094, 7.878, 12.843], [8.066, 5.465, 8.99], [4.97, 2.863, 9.58], [9.026, 0.391, 12.055], [8.619, 6.443, 6.437], [5.19, 9.317, 8.324], [2.451, 5.576, 8.747], [8.099, 9.102, 6.103], [6.202, 3.983, 23.677], [4.732, 7.484, 25.064], [3.436, 2.237, 25.439], [10.73, 5.288, 15.043], [5.878, 9.234, 25.49], [8.125, 5.741, 21.76], [0.632, 8.002, 14.399], [8.731, 3.985, 23.487], [9.194, 9.021, 18.157], [7.318, 5.734, 23.968], [2.067, 2.237, 23.964], [2.306, 2.385, 21.798], [10.034, 2.061, 21.345], [1.139, 6.737, 17.335], [2.069, 9.236, 23.962], [0.821, 5.702, 19.134], [0.63, 2.234, 25.491], [3.536, 0.47, 21.341], [2.16, 9.583, 18.154], [3.437, 9.238, 25.437], [3.435, 5.74, 25.438], [4.732, 0.484, 25.067], [8.76, 3.859, 21.317], [10.378, 4.226, 20.274], [3.626, 4.171, 21.319], [2.406, 7.308, 19.73], [3.556, 4.005, 16.591], [4.734, 9.025, 21.198], [6.315, 9.382, 20.025], [3.482, 7.486, 23.48], [2.249, 9.083, 21.788], [5.876, 5.733, 25.49], [1.874, 0.477, 20.286], [8.686, 5.736, 25.444], [7.468, 2.258, 21.831], [6.124, 2.219, 20.059], [0.952, 3.986, 23.678], [7.528, 9.259, 21.816], [0.953, 7.486, 23.677], [0.63, 9.235, 25.49], [9.982, 7.485, 25.07], [7.428, 3.859, 19.759], [10.394, 1.532, 18.643], [7.474, 5.774, 18.676], [9.966, 9.49, 20.958], [1.225, 8.989, 19.949], [4.73, 3.983, 25.068], [8.732, 0.485, 23.485], [7.029, 7.128, 17.243], [8.688, 2.237, 25.445], [8.733, 7.484, 23.486], [1.166, 2.506, 20.084], [2.319, 5.712, 21.943], [7.319, 2.236, 23.97], [4.779, 2.245, 21.511], [2.422, 1.975, 18.237], [0.67, 3.918, 17.558], [3.481, 0.486, 23.481], [6.204, 0.486, 23.678], [9.984, 0.484, 25.068], [0.953, 0.485, 23.674], [2.067, 5.737, 23.964], [3.553, 7.291, 21.386], [5.878, 2.234, 25.494], [7.32, 9.235, 23.967], [8.823, 0.531, 21.413], [6.206, 7.484, 23.676], [9.982, 3.985, 25.071], [8.687, 9.238, 25.442], [8.81, 7.604, 21.312], [3.479, 3.986, 23.483], [0.629, 5.736, 25.492], [10.49, 0.171, 14.323], [7.329, 7.522, 19.887], [8.208, 4.649, 15.675], [9.651, 2.015, 16.081], [7.856, 8.742, 17.11], [2.262, 4.256, 19.789], [4.523, 9.935, 14.504], [6.418, 9.502, 18.01], [9.118, 2.861, 13.54], [5.535, 2.028, 17.762], [8.982, 7.687, 12.592], [6.068, -0.013, 13.93], [10.496, 7.175, 20.333], [4.813, 5.794, 21.211], [7.128, 2.266, 14.826], [7.798, 3.968, 14.204], [2.726, 10.295, 13.92], [6.149, 4.806, 17.35], [4.422, 9.1, 16.076], [8.492, 0.887, 14.104], [10.718, 6.803, 15.773], [4.831, 3.689, 17.652], [4.265, 1.012, 15.61], [8.199, 5.255, 12.889], [9.084, 7.34, 16.004], [3.571, 0.359, 17.441], [1.709, 1.238, 15.896], [4.783, 0.473, 19.659], [0.519, 2.232, 17.125], [8.011, 9.742, 15.641], [7.425, 0.59, 19.938]]}, "run_times": ["melt and quench of 2 cells with the learned potential PET-MAD, 64 runs (175 atoms): 2,319 to 5,600 s each on 4 vCPUs (AMD EPYC, Intel Xeon).", "r²SCAN relaxation, 127 runs (175 atoms): 278 to 2,631 s each on 16 vCPUs (AMD EPYC, Intel Xeon).", "HSE06 single point, 4 runs (175 atoms): 526 to 1,227 s each on 16 vCPUs (AMD EPYC, Intel Xeon)."]}